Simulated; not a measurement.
{"subject": "A step of wet etching: the Si–N bond of Si(NH₂)₃–N(SiH₃)₂, attacked in water by HF with H₃PO₄, with 3 further water molecules", "context": "The cluster is a free molecule that stands for one site of silicon nitride, with no lattice to hold it. The etchant is met in hot phosphoric acid with a fluoride. Clusters and etchants are crossed systematically, so this needn't be a workable etch, and one step's rate isn't a film's etch rate.", "cluster_smiles": "N[Si:1](N)(N)[N:2]([SiH3])[SiH3]", "etchant_smiles": "[FH:3].OP(O)(O)=O", "numbered_atoms": "1 is the centre, 2 leaves it, and 3 or an atom like it attacks. Protons on N, O, S and halogens are free to move, so the names are of the starting forms.", "total_charge": 0, "method": {"search": "A learned potential (OrbMol-v2), with a correction for the solvent that we fitted to DFT, searched at random for the complexes, intermediates and saddles, with protons passing directly or by way of the other molecules. It kept only paths on which the named etchant breaks the named bond, though a water may bind the centre too, and which leave the cluster's other bonds whole. So an attack by another of the molecules, on another bond or on a capping group may be faster. Most of that search ran on a quicker network that we taught to copy the potential, which then refined the lowest. All structures are closed shells, so no path by way of radicals, or of the solid's own electrons and holes, was searched.", "structures_and_vibrations": "B3LYP-D4 in PySCF, in a C-PCM continuum of water with SMD's radii (but at least 2 Å for metals), then converged the lowest candidates, followed each saddle downhill to both its ends by relaxations in short steps, and gave the vibrations, by differences of its forces. Its basis is def2-SVP on H to F, and def2-TZVP on heavier atoms without the main groups' f functions, with diffuse functions on N, chalcogens and halogens. Every structure, vibration and energy here is from DFT or beyond. ", "energies": "Final energies are single points by PySCF, in the def2-TZVPD basis with density fitting, in SMD's continuum of water at 25 °C, with SMD18's radii for Br and I and at least 2 Å for each metal. Elements past Kr have def2's scalar-relativistic core potentials, and there is no other relativity, no spin–orbit coupling and no counterpoise correction. The second continuum is C-PCM, with 1.2 times the van der Waals radii (1.32 Å for H, and at least 2.4 Å for metals) and no surface tensions. The values in a vacuum are on the same structures. There most ions with two or more negative charges don't bind their last electrons, which only the basis holds in. CCSD(T) is a composite estimate of its basis limit in a vacuum, with ωB97M-V's solvation energy added: Hartree–Fock in quadruple zeta, MP2's correlation extrapolated from triple and quadruple zeta (both by PySCF), and Psi4's DLPNO-CCSD(T) less its local MP2 in triple zeta, with its normal cut-offs, but for a tight one on pairs and looser ones on triples. The bases are jun-cc-pV(n+d)Z for H, B to F and Al to Cl, cc-pwCVnZ for the d block, and aug-cc-pwCVnZ less its highest diffuse shell for the heavier p block, with core potentials from Cu on. The d block's outer cores and the heavier p block's d shells are correlated, and other cores are frozen. On 14 small reactions of ours, the local approximation was 0.014 eV (0.6% of their mean size) from canonical CCSD(T) on average, and at most 0.04 eV (3%), and bound every complex a little too weakly.", "charges_and_bond_orders": "Charges, Wiberg's bond orders (both in intrinsic atomic orbitals) and frontier levels are ωB97M-V's in SMD. Atoms are numbered by their lines in that point's own structure, and angles are in degrees.", "free_energies": "A free energy adds to each method's energy the zero-point and thermal terms of a rigid rotor and harmonic oscillator, with Grimme's free-rotor entropy for soft modes, at 1 mol/L. Each state is the lowest arrangement that was found for it, with no symmetry number or entropy of conformers, so values are for one bond. Changes of conformer and of hydrogen bonds, the moves of protons away from an intermediate's centre or within the reactants' and products' complexes, and a metal's uptake of water are all taken to be fast.", "barriers_and_rates": "The barrier is the largest rise in free energy along the path, from the separate reactants, their complex, or any intermediate that is reached before that rise's top. B3LYP-D4, with estimated thermal terms, judges which minima off the path are so reached. But where such a minimum seemed deep enough to raise the barrier, and its way in lay within about 30 kJ/mol of that top, ωB97M-V at 25 °C settles it for all methods. Every method's barrier is along the path that is lowest by ωB97M-V, which needn't be its own lowest. Rates are Eyring's, with no tunnelling or recrossing. The continuum is that of pure water at 25 °C at every temperature, which is a rough stand-in for a hot or concentrated bath, and its own entropy is counted in the energy. Bringing molecules together costs a gas's entropy here, so a barrier from the separate reactants probably grows too fast with temperature, by roughly 15 kJ/mol in 100 K, and these rates give no reliable activation energy."}, "known_errors": "These calculations missed their check against measurements, in every method. On 31 measured rates of molecules in water, ωB97M-V's barriers are 13 kJ/mol (17%) off on average, which is over a hundredfold in rate. It orders 49 of 53 clearly different pairs of molecules' rates rightly, but its differences are about as far off as the measured ones are large. Against 19 etch rates of Si, Ge and their compounds, each taken as one site's barrier, it's 27 kJ/mol (30%) off, and orders only 16 of 21 clear pairs rightly, so it doesn't predict selectivities. Its 22 activation energies are 30 kJ/mol (51%) too low on average. No molecule tested an oxidation, fluoride's attack on Si, or any bond of Si or Ge but Si–O, and nothing tested HfO₂, ZrO₂, a low-k film or any III–V compound but AlN. For Si–N bonds, ωB97M-V's barriers are 38 kJ/mol (40%) too low on average against six etch rates of silicon nitride, and they wrongly make it faster than silica in dilute HF. In our own tests, three new searches in place of the one, with an earlier and less thorough way of following them up, moved 102 barriers by 4 kJ/mol (6%) on average, 13 of them by over 10, and by at most 26. Converging and vibrating the structures again in a triple-zeta basis on every atom moved 21 smaller cases' barriers by 1.2 kJ/mol (1.4%) on average, and by at most 4. The forces leave out the grid's response. Adding it, on a finer grid, moved 34 structures' free energies by 0.3 kJ/mol on average (0.4% of a typical barrier), and by at most 3.", "separate_reactants": {"about": "The zero of every level is the cluster alone at 1 mol/L, and the etchant together with its waters at 1 mol/L, each in the continuum. That leaves out the coming together of HF and H₃PO₄ from a dilute bath, whose free energy is +3 kJ/mol by ωB97M-V at 1 mol/L, from three waters round each.", "cluster": {"centre": "Si2", "centre's_charge": 1.73, "centre's_neighbours": [{"atoms": "Si2–N5", "group": "N(Si)(Si), which leaves", "length_ang": 1.753, "bond_order": 0.69, "charge": -1.33, "hydrogen_bonds_accepted": 0}, {"atoms": "Si2–N1", "group": "NH₂", "length_ang": 1.714, "bond_order": 0.82, "charge": -1.05, "hydrogen_bonds_accepted": 0, "angle_from_the_leaving_atom": 118}, {"atoms": "Si2–N3", "group": "NH₂", "length_ang": 1.719, "bond_order": 0.8, "charge": -1.04, "hydrogen_bonds_accepted": 0, "angle_from_the_leaving_atom": 104}, {"atoms": "Si2–N4", "group": "NH₂", "length_ang": 1.718, "bond_order": 0.8, "charge": -1.04, "hydrogen_bonds_accepted": 0, "angle_from_the_leaving_atom": 104}], "highest_filled_eV": -9.353, "lowest_empty_eV": 0.843}, "etchant_with_its_waters": {"molecules": "H₃PO₄ + HF + 3 H₂O", "highest_filled_eV": -11.449}}, "mechanism": "associative: the centre takes a new group, and the bond breaks afterwards", "lowest_path_found": [{"point": "the reactants' complex", "molecules": "Si₃H₁₄N₄²⁺ + H₂PO₄⁻ + F⁻ + 3 H₂O", "free_energy_at_25_C_kJ_per_mol": {"ωB97M-V": 1.2, "PBE0-D3(BJ)": -13.2, "r²SCAN-D4": -11.9, "LC-ωPBE-D3(BJ)": -9.6, "ωB97M-V in C-PCM": 13.7}, "energy_without_thermal_terms_by_ωB97M-V_kJ_per_mol": -73.9, "centre": "Si2", "centre's_charge": 1.78, "centre's_neighbours": [{"atoms": "Si2–N5", "group": "N(Si)(Si), which leaves", "length_ang": 1.692, "bond_order": 0.86, "charge": -1.32, "hydrogen_bonds_accepted": 0}, {"atoms": "Si2–N1", "group": "NH₂", "length_ang": 1.671, "bond_order": 0.94, "charge": -1.03, "hydrogen_bonds_accepted": 0, "angle_from_the_leaving_atom": 113}, {"atoms": "Si2–N3", "group": "NH₃", "length_ang": 1.809, "bond_order": 0.61, "charge": -0.82, "hydrogen_bonds_accepted": 0, "angle_from_the_leaving_atom": 111}, {"atoms": "Si2–N4", "group": "NH₃", "length_ang": 1.804, "bond_order": 0.61, "charge": -0.81, "hydrogen_bonds_accepted": 0, "angle_from_the_leaving_atom": 111}]}, {"point": "saddle 1", "what": "Between the two ends of its descents, Si2–F8 forms.", "unstable_mode_per_cm": "115i", "that_mode_mostly_changes": ["Si2–F8"], "free_energy_at_25_C_kJ_per_mol": {"ωB97M-V": 3.9, "PBE0-D3(BJ)": 3.3, "r²SCAN-D4": -1.9, "LC-ωPBE-D3(BJ)": 1.1, "ωB97M-V in C-PCM": 14.5}, "energy_without_thermal_terms_by_ωB97M-V_kJ_per_mol": -75.1, "centre": "Si2", "centre's_charge": 1.75, "centre's_neighbours": [{"atoms": "Si2–N5", "group": "N(Si)(Si), which leaves", "length_ang": 1.726, "bond_order": 0.78, "charge": -1.31, "hydrogen_bonds_accepted": 0}, {"atoms": "Si2–N1", "group": "NH₂", "length_ang": 1.735, "bond_order": 0.77, "charge": -1.04, "hydrogen_bonds_accepted": 0, "angle_from_the_leaving_atom": 100}, {"atoms": "Si2–N3", "group": "NH₃", "length_ang": 1.858, "bond_order": 0.55, "charge": -0.77, "hydrogen_bonds_accepted": 0, "angle_from_the_leaving_atom": 112}, {"atoms": "Si2–N4", "group": "NH₂", "length_ang": 1.739, "bond_order": 0.77, "charge": -0.97, "hydrogen_bonds_accepted": 1, "angle_from_the_leaving_atom": 124}, {"atoms": "Si2–F8", "group": "F", "length_ang": 2.141, "bond_order": 0.22, "charge": -0.61, "hydrogen_bonds_accepted": 2, "angle_from_the_leaving_atom": 83}]}, {"point": "intermediate 1", "what": "an adduct", "molecules": "Si₃H₁₃N₄F + H₃PO₄ + 3 H₂O", "free_energy_at_25_C_kJ_per_mol": {"ωB97M-V": -49.0, "PBE0-D3(BJ)": -56.9, "r²SCAN-D4": -63.4, "LC-ωPBE-D3(BJ)": -56.1, "ωB97M-V in C-PCM": -34.0}, "energy_without_thermal_terms_by_ωB97M-V_kJ_per_mol": -126.5, "centre": "Si2", "centre's_charge": 1.76, "centre's_neighbours": [{"atoms": "Si2–N5", "group": "N(Si)(Si), which leaves", "length_ang": 1.745, "bond_order": 0.73, "charge": -1.32, "hydrogen_bonds_accepted": 0}, {"atoms": "Si2–N1", "group": "NH₂", "length_ang": 1.763, "bond_order": 0.72, "charge": -0.96, "hydrogen_bonds_accepted": 1, "angle_from_the_leaving_atom": 120}, {"atoms": "Si2–N3", "group": "NH₃", "length_ang": 2.024, "bond_order": 0.41, "charge": -0.77, "hydrogen_bonds_accepted": 0, "angle_from_the_leaving_atom": 93}, {"atoms": "Si2–N4", "group": "NH₂", "length_ang": 1.757, "bond_order": 0.74, "charge": -0.97, "hydrogen_bonds_accepted": 1, "angle_from_the_leaving_atom": 122}, {"atoms": "Si2–F8", "group": "F", "length_ang": 1.736, "bond_order": 0.46, "charge": -0.61, "hydrogen_bonds_accepted": 1, "angle_from_the_leaving_atom": 93}]}, {"point": "saddle 2", "what": "Between the two ends of its descents, H32 moves from O12 to N1.", "unstable_mode_per_cm": "450i", "that_mode_mostly_changes": ["N1–H32", "O12–H32"], "free_energy_at_25_C_kJ_per_mol": {"ωB97M-V": -49.3, "PBE0-D3(BJ)": -58.7, "r²SCAN-D4": -65.6, "LC-ωPBE-D3(BJ)": -57.5, "ωB97M-V in C-PCM": -32.6}, "energy_without_thermal_terms_by_ωB97M-V_kJ_per_mol": -124.2, "note": "By ωB97M-V, with the thermal terms, it lies under a neighbouring minimum, and so is no barrier from that side.", "centre": "Si2", "centre's_charge": 1.77, "centre's_neighbours": [{"atoms": "Si2–N5", "group": "N(Si)(Si), which leaves", "length_ang": 1.742, "bond_order": 0.74, "charge": -1.32, "hydrogen_bonds_accepted": 0}, {"atoms": "Si2–N1", "group": "NH₂", "length_ang": 1.781, "bond_order": 0.68, "charge": -0.92, "hydrogen_bonds_accepted": 1, "angle_from_the_leaving_atom": 118}, {"atoms": "Si2–N3", "group": "NH₃", "length_ang": 2.02, "bond_order": 0.42, "charge": -0.77, "hydrogen_bonds_accepted": 0, "angle_from_the_leaving_atom": 93}, {"atoms": "Si2–N4", "group": "NH₂", "length_ang": 1.749, "bond_order": 0.76, "charge": -0.97, "hydrogen_bonds_accepted": 1, "angle_from_the_leaving_atom": 123}, {"atoms": "Si2–F8", "group": "F", "length_ang": 1.733, "bond_order": 0.46, "charge": -0.6, "hydrogen_bonds_accepted": 1, "angle_from_the_leaving_atom": 93}], "other_changing_bonds": [{"atoms": "N1–H32", "length_ang": 1.409, "bond_order": 0.32}, {"atoms": "O12–H32", "length_ang": 1.125, "bond_order": 0.52}], "other_imaginary_modes_counted_as_real_per_cm": ["14i"]}, {"point": "intermediate 2", "what": "an adduct", "molecules": "Si₃H₁₄N₄F⁺ + H₂PO₄⁻ + 3 H₂O", "free_energy_at_25_C_kJ_per_mol": {"ωB97M-V": -72.6, "PBE0-D3(BJ)": -73.9, "r²SCAN-D4": -79.2, "LC-ωPBE-D3(BJ)": -76.9, "ωB97M-V in C-PCM": -56.4}, "energy_without_thermal_terms_by_ωB97M-V_kJ_per_mol": -158.5, "centre": "Si2", "centre's_charge": 1.79, "centre's_neighbours": [{"atoms": "Si2–N5", "group": "N(Si)(Si), which leaves", "length_ang": 1.739, "bond_order": 0.71, "charge": -1.34, "hydrogen_bonds_accepted": 0}, {"atoms": "Si2–N1", "group": "NH₃", "length_ang": 1.938, "bond_order": 0.47, "charge": -0.77, "hydrogen_bonds_accepted": 0, "angle_from_the_leaving_atom": 97}, {"atoms": "Si2–N3", "group": "NH₂", "length_ang": 1.733, "bond_order": 0.79, "charge": -0.99, "hydrogen_bonds_accepted": 1, "angle_from_the_leaving_atom": 120}, {"atoms": "Si2–N4", "group": "NH₃", "length_ang": 1.946, "bond_order": 0.47, "charge": -0.77, "hydrogen_bonds_accepted": 0, "angle_from_the_leaving_atom": 96}, {"atoms": "Si2–F8", "group": "F", "length_ang": 1.644, "bond_order": 0.59, "charge": -0.58, "hydrogen_bonds_accepted": 0, "angle_from_the_leaving_atom": 112}]}, {"point": "saddle 3", "what": "Between the two ends of its descents, Si2–O11 forms and H34 moves from O12 to N3.", "unstable_mode_per_cm": "48i", "that_mode_mostly_changes": ["Si2–O11"], "free_energy_at_25_C_kJ_per_mol": {"ωB97M-V": -55.8, "PBE0-D3(BJ)": -54.0, "r²SCAN-D4": -62.8, "LC-ωPBE-D3(BJ)": -58.5, "ωB97M-V in C-PCM": -41.8}, "energy_without_thermal_terms_by_ωB97M-V_kJ_per_mol": -145.4, "centre": "Si2", "centre's_charge": 1.77, "centre's_neighbours": [{"atoms": "Si2–N5", "group": "N(Si)(Si), which leaves", "length_ang": 1.756, "bond_order": 0.7, "charge": -1.33, "hydrogen_bonds_accepted": 0}, {"atoms": "Si2–N1", "group": "NH₃", "length_ang": 1.923, "bond_order": 0.49, "charge": -0.75, "hydrogen_bonds_accepted": 0, "angle_from_the_leaving_atom": 101}, {"atoms": "Si2–N3", "group": "NH₂", "length_ang": 1.779, "bond_order": 0.7, "charge": -0.97, "hydrogen_bonds_accepted": 1, "angle_from_the_leaving_atom": 106}, {"atoms": "Si2–N4", "group": "NH₃", "length_ang": 1.912, "bond_order": 0.52, "charge": -0.76, "hydrogen_bonds_accepted": 0, "angle_from_the_leaving_atom": 103}, {"atoms": "Si2–F8", "group": "F", "length_ang": 1.676, "bond_order": 0.53, "charge": -0.6, "hydrogen_bonds_accepted": 0, "angle_from_the_leaving_atom": 97}, {"atoms": "Si2–O11", "group": "O(P)", "length_ang": 2.646, "bond_order": 0.12, "charge": -1.04, "hydrogen_bonds_accepted": 1, "angle_from_the_leaving_atom": 170}], "other_changing_bonds": [{"atoms": "N3–H34", "length_ang": 1.599, "bond_order": 0.19}, {"atoms": "O12–H34", "length_ang": 1.038, "bond_order": 0.64}], "other_imaginary_modes_counted_as_real_per_cm": ["5i"]}, {"point": "intermediate 3", "what": "an adduct", "molecules": "Si₃H₁₆PN₄O₄F + 3 H₂O", "free_energy_at_25_C_kJ_per_mol": {"ωB97M-V": -155.3, "PBE0-D3(BJ)": -153.9, "r²SCAN-D4": -159.8, "LC-ωPBE-D3(BJ)": -165.8, "ωB97M-V in C-PCM": -137.8}, "energy_without_thermal_terms_by_ωB97M-V_kJ_per_mol": -253.8, "centre": "Si2", "centre's_charge": 1.76, "centre's_neighbours": [{"atoms": "Si2–N5", "group": "N(Si)(Si), which leaves", "length_ang": 1.808, "bond_order": 0.63, "charge": -1.32, "hydrogen_bonds_accepted": 0}, {"atoms": "Si2–N1", "group": "NH₃", "length_ang": 1.941, "bond_order": 0.48, "charge": -0.76, "hydrogen_bonds_accepted": 0, "angle_from_the_leaving_atom": 93}, {"atoms": "Si2–N3", "group": "NH₃", "length_ang": 1.947, "bond_order": 0.47, "charge": -0.75, "hydrogen_bonds_accepted": 0, "angle_from_the_leaving_atom": 93}, {"atoms": "Si2–N4", "group": "NH₃", "length_ang": 1.966, "bond_order": 0.47, "charge": -0.76, "hydrogen_bonds_accepted": 0, "angle_from_the_leaving_atom": 177}, {"atoms": "Si2–F8", "group": "F", "length_ang": 1.708, "bond_order": 0.49, "charge": -0.63, "hydrogen_bonds_accepted": 0, "angle_from_the_leaving_atom": 92}, {"atoms": "Si2–O11", "group": "O(P)", "length_ang": 1.732, "bond_order": 0.55, "charge": -0.99, "hydrogen_bonds_accepted": 0, "angle_from_the_leaving_atom": 92}]}, {"point": "saddle 4", "what": "Between the two ends of its descents, Si2–F8 breaks.", "unstable_mode_per_cm": "87i", "that_mode_mostly_changes": ["Si2–F8"], "free_energy_at_25_C_kJ_per_mol": {"ωB97M-V": -41.5, "PBE0-D3(BJ)": -41.3, "r²SCAN-D4": -46.3, "LC-ωPBE-D3(BJ)": -53.8, "ωB97M-V in C-PCM": -13.8}, "energy_without_thermal_terms_by_ωB97M-V_kJ_per_mol": -133.4, "centre": "Si2", "centre's_charge": 1.74, "centre's_neighbours": [{"atoms": "Si2–N5", "group": "N(Si)(Si), which leaves", "length_ang": 1.73, "bond_order": 0.75, "charge": -1.33, "hydrogen_bonds_accepted": 0}, {"atoms": "Si2–N1", "group": "NH₃", "length_ang": 1.888, "bond_order": 0.55, "charge": -0.77, "hydrogen_bonds_accepted": 0, "angle_from_the_leaving_atom": 108}, {"atoms": "Si2–N3", "group": "NH₃", "length_ang": 1.917, "bond_order": 0.51, "charge": -0.76, "hydrogen_bonds_accepted": 0, "angle_from_the_leaving_atom": 99}, {"atoms": "Si2–N4", "group": "NH₃", "length_ang": 1.924, "bond_order": 0.5, "charge": -0.76, "hydrogen_bonds_accepted": 0, "angle_from_the_leaving_atom": 99}, {"atoms": "Si2–F8", "group": "F", "length_ang": 2.716, "bond_order": 0.09, "charge": -0.67, "hydrogen_bonds_accepted": 3, "angle_from_the_leaving_atom": 175}, {"atoms": "Si2–O11", "group": "O(P)", "length_ang": 1.665, "bond_order": 0.68, "charge": -0.97, "hydrogen_bonds_accepted": 0, "angle_from_the_leaving_atom": 104}]}, {"point": "intermediate 4", "what": "an adduct", "molecules": "Si₃H₁₆PN₄O₄⁺ + F⁻ + 3 H₂O", "free_energy_at_25_C_kJ_per_mol": {"ωB97M-V": -45.2, "PBE0-D3(BJ)": -51.2, "r²SCAN-D4": -53.4, "LC-ωPBE-D3(BJ)": -59.6, "ωB97M-V in C-PCM": -19.1}, "energy_without_thermal_terms_by_ωB97M-V_kJ_per_mol": -135.2, "centre": "Si2", "centre's_charge": 1.76, "centre's_neighbours": [{"atoms": "Si2–N5", "group": "N(Si)(Si), which leaves", "length_ang": 1.725, "bond_order": 0.76, "charge": -1.33, "hydrogen_bonds_accepted": 0}, {"atoms": "Si2–N1", "group": "NH₃", "length_ang": 1.846, "bond_order": 0.6, "charge": -0.79, "hydrogen_bonds_accepted": 0, "angle_from_the_leaving_atom": 120}, {"atoms": "Si2–N3", "group": "NH₃", "length_ang": 1.945, "bond_order": 0.48, "charge": -0.76, "hydrogen_bonds_accepted": 0, "angle_from_the_leaving_atom": 94}, {"atoms": "Si2–N4", "group": "NH₃", "length_ang": 1.947, "bond_order": 0.47, "charge": -0.77, "hydrogen_bonds_accepted": 0, "angle_from_the_leaving_atom": 95}, {"atoms": "Si2–O11", "group": "O(P)", "length_ang": 1.639, "bond_order": 0.73, "charge": -0.97, "hydrogen_bonds_accepted": 0, "angle_from_the_leaving_atom": 115}]}, {"point": "held point 1", "what": "No clearly lower saddle was found for this part, in which Si2–O16 forms. So B3LYP-D4 held that bond at a series of lengths, and relaxed each structure from its neighbour, starting from an arrangement that the learned potential had searched for. This is that scan's highest point.", "scan's_lengths_ang": [1.88, 1.95, 2.1, 2.26, 2.43, 2.59, 2.76, 2.92], "scan's_B3LYP-D4_energies_above_a_minimum_with_the_bond_whole_kJ_per_mol": [-19.1, -17.3, -9.1, 0.4, 8.1, 13.2, 16.2, 17.4], "free_energy_at_25_C_kJ_per_mol": {"ωB97M-V": -35.5, "PBE0-D3(BJ)": -44.3, "r²SCAN-D4": -46.7, "LC-ωPBE-D3(BJ)": -52.2, "ωB97M-V in C-PCM": -13.6}, "energy_without_thermal_terms_by_ωB97M-V_kJ_per_mol": -134.5, "centre": "Si2", "centre's_charge": 1.75, "centre's_neighbours": [{"atoms": "Si2–N5", "group": "N(Si)(Si), which leaves", "length_ang": 1.725, "bond_order": 0.76, "charge": -1.33, "hydrogen_bonds_accepted": 0}, {"atoms": "Si2–N1", "group": "NH₃", "length_ang": 1.905, "bond_order": 0.54, "charge": -0.76, "hydrogen_bonds_accepted": 0, "angle_from_the_leaving_atom": 108}, {"atoms": "Si2–N3", "group": "NH₃", "length_ang": 1.911, "bond_order": 0.52, "charge": -0.77, "hydrogen_bonds_accepted": 0, "angle_from_the_leaving_atom": 100}, {"atoms": "Si2–N4", "group": "NH₃", "length_ang": 1.915, "bond_order": 0.52, "charge": -0.76, "hydrogen_bonds_accepted": 0, "angle_from_the_leaving_atom": 100}, {"atoms": "Si2–O13", "group": "O(P)", "length_ang": 1.662, "bond_order": 0.68, "charge": -0.97, "hydrogen_bonds_accepted": 0, "angle_from_the_leaving_atom": 106}, {"atoms": "Si2–O16", "group": "OH₂", "length_ang": 2.92, "bond_order": 0.07, "charge": -0.84, "hydrogen_bonds_accepted": 1, "angle_from_the_leaving_atom": 174}]}, {"point": "intermediate 5", "what": "an adduct", "molecules": "Si₃H₁₈PN₄O₅⁺ + F⁻ + 2 H₂O", "free_energy_at_25_C_kJ_per_mol": {"ωB97M-V": -64.2, "PBE0-D3(BJ)": -68.6, "r²SCAN-D4": -73.6, "LC-ωPBE-D3(BJ)": -82.1, "ωB97M-V in C-PCM": -43.4}, "energy_without_thermal_terms_by_ωB97M-V_kJ_per_mol": -169.4, "centre": "Si2", "centre's_charge": 1.7, "centre's_neighbours": [{"atoms": "Si2–N5", "group": "N(Si)(Si), which leaves", "length_ang": 1.801, "bond_order": 0.65, "charge": -1.32, "hydrogen_bonds_accepted": 0}, {"atoms": "Si2–N1", "group": "NH₃", "length_ang": 1.943, "bond_order": 0.5, "charge": -0.77, "hydrogen_bonds_accepted": 0, "angle_from_the_leaving_atom": 96}, {"atoms": "Si2–N3", "group": "NH₃", "length_ang": 1.951, "bond_order": 0.47, "charge": -0.75, "hydrogen_bonds_accepted": 0, "angle_from_the_leaving_atom": 93}, {"atoms": "Si2–N4", "group": "NH₃", "length_ang": 1.921, "bond_order": 0.51, "charge": -0.76, "hydrogen_bonds_accepted": 0, "angle_from_the_leaving_atom": 94}, {"atoms": "Si2–O13", "group": "O(P)", "length_ang": 1.733, "bond_order": 0.56, "charge": -0.98, "hydrogen_bonds_accepted": 0, "angle_from_the_leaving_atom": 92}, {"atoms": "Si2–O16", "group": "OH₂", "length_ang": 1.886, "bond_order": 0.44, "charge": -0.72, "hydrogen_bonds_accepted": 0, "angle_from_the_leaving_atom": 177}]}, {"point": "saddle 5", "what": "Between the two ends of its descents, H29 moves from O16 to O9.", "unstable_mode_per_cm": "454i", "that_mode_mostly_changes": ["O16–H29", "O9–H29"], "free_energy_at_25_C_kJ_per_mol": {"ωB97M-V": -67.6, "PBE0-D3(BJ)": -72.3, "r²SCAN-D4": -78.3, "LC-ωPBE-D3(BJ)": -85.6, "ωB97M-V in C-PCM": -53.3}, "energy_without_thermal_terms_by_ωB97M-V_kJ_per_mol": -161.7, "note": "By ωB97M-V, with the thermal terms, it lies under a neighbouring minimum, and so is no barrier from that side.", "centre": "Si2", "centre's_charge": 1.7, "centre's_neighbours": [{"atoms": "Si2–N5", "group": "N(Si)(Si), which leaves", "length_ang": 1.819, "bond_order": 0.64, "charge": -1.32, "hydrogen_bonds_accepted": 0}, {"atoms": "Si2–N1", "group": "NH₃", "length_ang": 1.952, "bond_order": 0.49, "charge": -0.77, "hydrogen_bonds_accepted": 0, "angle_from_the_leaving_atom": 94}, {"atoms": "Si2–N3", "group": "NH₃", "length_ang": 1.958, "bond_order": 0.47, "charge": -0.75, "hydrogen_bonds_accepted": 0, "angle_from_the_leaving_atom": 91}, {"atoms": "Si2–N4", "group": "NH₃", "length_ang": 1.929, "bond_order": 0.5, "charge": -0.76, "hydrogen_bonds_accepted": 0, "angle_from_the_leaving_atom": 93}, {"atoms": "Si2–O13", "group": "O(P)", "length_ang": 1.771, "bond_order": 0.52, "charge": -0.97, "hydrogen_bonds_accepted": 0, "angle_from_the_leaving_atom": 90}, {"atoms": "Si2–O16", "group": "OH", "length_ang": 1.791, "bond_order": 0.54, "charge": -0.83, "hydrogen_bonds_accepted": 1, "angle_from_the_leaving_atom": 178}], "other_changing_bonds": [{"atoms": "O9–H29", "length_ang": 1.134, "bond_order": 0.49}, {"atoms": "O16–H29", "length_ang": 1.296, "bond_order": 0.34}]}, {"point": "intermediate 6", "what": "an adduct", "molecules": "Si₃H₁₇PN₄O₅ + HF + 2 H₂O", "free_energy_at_25_C_kJ_per_mol": {"ωB97M-V": -110.5, "PBE0-D3(BJ)": -110.3, "r²SCAN-D4": -112.7, "LC-ωPBE-D3(BJ)": -123.8, "ωB97M-V in C-PCM": -96.7}, "energy_without_thermal_terms_by_ωB97M-V_kJ_per_mol": -204.1, "centre": "Si2", "centre's_charge": 1.72, "centre's_neighbours": [{"atoms": "Si2–N5", "group": "N(Si)(Si), which leaves", "length_ang": 1.814, "bond_order": 0.62, "charge": -1.32, "hydrogen_bonds_accepted": 0}, {"atoms": "Si2–N1", "group": "NH₃", "length_ang": 1.991, "bond_order": 0.45, "charge": -0.75, "hydrogen_bonds_accepted": 0, "angle_from_the_leaving_atom": 177}, {"atoms": "Si2–N3", "group": "NH₃", "length_ang": 1.968, "bond_order": 0.46, "charge": -0.75, "hydrogen_bonds_accepted": 0, "angle_from_the_leaving_atom": 93}, {"atoms": "Si2–N4", "group": "NH₃", "length_ang": 1.935, "bond_order": 0.48, "charge": -0.74, "hydrogen_bonds_accepted": 0, "angle_from_the_leaving_atom": 92}, {"atoms": "Si2–O13", "group": "O(P)", "length_ang": 1.77, "bond_order": 0.51, "charge": -0.97, "hydrogen_bonds_accepted": 0, "angle_from_the_leaving_atom": 90}, {"atoms": "Si2–O16", "group": "OH", "length_ang": 1.73, "bond_order": 0.6, "charge": -0.92, "hydrogen_bonds_accepted": 0, "angle_from_the_leaving_atom": 94}]}, {"point": "saddle 6", "what": "Between the two ends of its descents, Si2–O13 breaks.", "unstable_mode_per_cm": "48i", "that_mode_mostly_changes": ["Si2–O13"], "free_energy_at_25_C_kJ_per_mol": {"ωB97M-V": -41.2, "PBE0-D3(BJ)": -41.1, "r²SCAN-D4": -47.6, "LC-ωPBE-D3(BJ)": -53.2, "ωB97M-V in C-PCM": -20.4}, "energy_without_thermal_terms_by_ωB97M-V_kJ_per_mol": -135.6, "centre": "Si2", "centre's_charge": 1.73, "centre's_neighbours": [{"atoms": "Si2–N5", "group": "N(Si)(Si), which leaves", "length_ang": 1.739, "bond_order": 0.73, "charge": -1.33, "hydrogen_bonds_accepted": 0}, {"atoms": "Si2–N1", "group": "NH₃", "length_ang": 1.92, "bond_order": 0.51, "charge": -0.76, "hydrogen_bonds_accepted": 0, "angle_from_the_leaving_atom": 101}, {"atoms": "Si2–N3", "group": "NH₃", "length_ang": 1.908, "bond_order": 0.53, "charge": -0.76, "hydrogen_bonds_accepted": 0, "angle_from_the_leaving_atom": 103}, {"atoms": "Si2–N4", "group": "NH₃", "length_ang": 1.924, "bond_order": 0.51, "charge": -0.76, "hydrogen_bonds_accepted": 0, "angle_from_the_leaving_atom": 100}, {"atoms": "Si2–O13", "group": "O(P)", "length_ang": 2.711, "bond_order": 0.1, "charge": -1.06, "hydrogen_bonds_accepted": 1, "angle_from_the_leaving_atom": 173}, {"atoms": "Si2–O16", "group": "OH", "length_ang": 1.669, "bond_order": 0.73, "charge": -0.89, "hydrogen_bonds_accepted": 1, "angle_from_the_leaving_atom": 105}]}, {"point": "intermediate 7", "what": "an adduct", "molecules": "Si₃H₁₆N₄O²⁺ + H₂PO₄⁻ + F⁻ + 2 H₂O", "free_energy_at_25_C_kJ_per_mol": {"ωB97M-V": -58.0, "PBE0-D3(BJ)": -69.1, "r²SCAN-D4": -71.9, "LC-ωPBE-D3(BJ)": -72.3, "ωB97M-V in C-PCM": -44.2}, "energy_without_thermal_terms_by_ωB97M-V_kJ_per_mol": -144.9, "centre": "Si2", "centre's_charge": 1.76, "centre's_neighbours": [{"atoms": "Si2–N5", "group": "N(Si)(Si), which leaves", "length_ang": 1.739, "bond_order": 0.73, "charge": -1.34, "hydrogen_bonds_accepted": 0}, {"atoms": "Si2–N1", "group": "NH₃", "length_ang": 1.961, "bond_order": 0.46, "charge": -0.77, "hydrogen_bonds_accepted": 0, "angle_from_the_leaving_atom": 92}, {"atoms": "Si2–N3", "group": "NH₃", "length_ang": 1.963, "bond_order": 0.46, "charge": -0.77, "hydrogen_bonds_accepted": 0, "angle_from_the_leaving_atom": 92}, {"atoms": "Si2–N4", "group": "NH₃", "length_ang": 1.841, "bond_order": 0.6, "charge": -0.8, "hydrogen_bonds_accepted": 0, "angle_from_the_leaving_atom": 121}, {"atoms": "Si2–O16", "group": "OH", "length_ang": 1.63, "bond_order": 0.82, "charge": -0.92, "hydrogen_bonds_accepted": 0, "angle_from_the_leaving_atom": 120}]}, {"point": "saddle 7", "what": "Between the two ends of its descents, Si2–F8 forms.", "unstable_mode_per_cm": "110i", "that_mode_mostly_changes": ["Si2–F8"], "free_energy_at_25_C_kJ_per_mol": {"ωB97M-V": -42.7, "PBE0-D3(BJ)": -44.4, "r²SCAN-D4": -52.6, "LC-ωPBE-D3(BJ)": -53.1, "ωB97M-V in C-PCM": -22.6}, "energy_without_thermal_terms_by_ωB97M-V_kJ_per_mol": -128.8, "centre": "Si2", "centre's_charge": 1.75, "centre's_neighbours": [{"atoms": "Si2–N5", "group": "N(Si)(Si), which leaves", "length_ang": 1.741, "bond_order": 0.72, "charge": -1.34, "hydrogen_bonds_accepted": 0}, {"atoms": "Si2–N1", "group": "NH₃", "length_ang": 1.917, "bond_order": 0.51, "charge": -0.77, "hydrogen_bonds_accepted": 0, "angle_from_the_leaving_atom": 99}, {"atoms": "Si2–N3", "group": "NH₃", "length_ang": 1.927, "bond_order": 0.49, "charge": -0.76, "hydrogen_bonds_accepted": 0, "angle_from_the_leaving_atom": 99}, {"atoms": "Si2–N4", "group": "NH₃", "length_ang": 1.907, "bond_order": 0.53, "charge": -0.76, "hydrogen_bonds_accepted": 0, "angle_from_the_leaving_atom": 105}, {"atoms": "Si2–F8", "group": "F", "length_ang": 2.619, "bond_order": 0.1, "charge": -0.7, "hydrogen_bonds_accepted": 1, "angle_from_the_leaving_atom": 168}, {"atoms": "Si2–O16", "group": "OH", "length_ang": 1.656, "bond_order": 0.75, "charge": -0.91, "hydrogen_bonds_accepted": 0, "angle_from_the_leaving_atom": 107}]}, {"point": "intermediate 8", "what": "an adduct", "molecules": "Si₃H₁₆N₄OF⁺ + H₂PO₄⁻ + 2 H₂O", "free_energy_at_25_C_kJ_per_mol": {"ωB97M-V": -134.9, "PBE0-D3(BJ)": -129.8, "r²SCAN-D4": -139.0, "LC-ωPBE-D3(BJ)": -142.0, "ωB97M-V in C-PCM": -118.4}, "energy_without_thermal_terms_by_ωB97M-V_kJ_per_mol": -226.1, "centre": "Si2", "centre's_charge": 1.76, "centre's_neighbours": [{"atoms": "Si2–N5", "group": "N(Si)(Si), which leaves", "length_ang": 1.808, "bond_order": 0.63, "charge": -1.32, "hydrogen_bonds_accepted": 0}, {"atoms": "Si2–N1", "group": "NH₃", "length_ang": 1.978, "bond_order": 0.46, "charge": -0.76, "hydrogen_bonds_accepted": 0, "angle_from_the_leaving_atom": 178}, {"atoms": "Si2–N3", "group": "NH₃", "length_ang": 1.945, "bond_order": 0.47, "charge": -0.75, "hydrogen_bonds_accepted": 0, "angle_from_the_leaving_atom": 93}, {"atoms": "Si2–N4", "group": "NH₃", "length_ang": 1.969, "bond_order": 0.45, "charge": -0.75, "hydrogen_bonds_accepted": 0, "angle_from_the_leaving_atom": 92}, {"atoms": "Si2–F8", "group": "F", "length_ang": 1.708, "bond_order": 0.49, "charge": -0.63, "hydrogen_bonds_accepted": 0, "angle_from_the_leaving_atom": 92}, {"atoms": "Si2–O16", "group": "OH", "length_ang": 1.725, "bond_order": 0.59, "charge": -0.88, "hydrogen_bonds_accepted": 1, "angle_from_the_leaving_atom": 93}]}, {"point": "saddle 8", "what": "Between the two ends of its descents, H35 moves from O13 to N5.", "unstable_mode_per_cm": "1035i", "that_mode_mostly_changes": ["N5–H35", "O13–H35"], "free_energy_at_25_C_kJ_per_mol": {"ωB97M-V": -79.7, "PBE0-D3(BJ)": -80.2, "r²SCAN-D4": -92.7, "LC-ωPBE-D3(BJ)": -91.8, "ωB97M-V in C-PCM": -57.0}, "energy_without_thermal_terms_by_ωB97M-V_kJ_per_mol": -170.2, "centre": "Si2", "centre's_charge": 1.76, "centre's_neighbours": [{"atoms": "Si2–N5", "group": "N(Si)(Si), which leaves", "length_ang": 1.914, "bond_order": 0.54, "charge": -1.2, "hydrogen_bonds_accepted": 1}, {"atoms": "Si2–N1", "group": "NH₃", "length_ang": 1.957, "bond_order": 0.47, "charge": -0.76, "hydrogen_bonds_accepted": 0, "angle_from_the_leaving_atom": 177}, {"atoms": "Si2–N3", "group": "NH₃", "length_ang": 1.932, "bond_order": 0.49, "charge": -0.76, "hydrogen_bonds_accepted": 0, "angle_from_the_leaving_atom": 92}, {"atoms": "Si2–N4", "group": "NH₃", "length_ang": 1.968, "bond_order": 0.46, "charge": -0.75, "hydrogen_bonds_accepted": 0, "angle_from_the_leaving_atom": 93}, {"atoms": "Si2–F8", "group": "F", "length_ang": 1.708, "bond_order": 0.48, "charge": -0.62, "hydrogen_bonds_accepted": 0, "angle_from_the_leaving_atom": 90}, {"atoms": "Si2–O16", "group": "OH", "length_ang": 1.689, "bond_order": 0.66, "charge": -0.95, "hydrogen_bonds_accepted": 0, "angle_from_the_leaving_atom": 96}], "other_changing_bonds": [{"atoms": "N5–H35", "length_ang": 1.303, "bond_order": 0.41}, {"atoms": "O13–H35", "length_ang": 1.21, "bond_order": 0.42}]}, {"point": "intermediate 9", "what": "an adduct", "molecules": "Si₃H₁₇N₄OF²⁺ + HPO₄²⁻ + 2 H₂O", "free_energy_at_25_C_kJ_per_mol": {"ωB97M-V": -83.7, "PBE0-D3(BJ)": -83.9, "r²SCAN-D4": -92.8, "LC-ωPBE-D3(BJ)": -95.3, "ωB97M-V in C-PCM": -58.7}, "energy_without_thermal_terms_by_ωB97M-V_kJ_per_mol": -183.8, "centre": "Si2", "centre's_charge": 1.77, "centre's_neighbours": [{"atoms": "Si2–N5", "group": "NH(Si)(Si), which leaves", "length_ang": 2.0, "bond_order": 0.46, "charge": -1.1, "hydrogen_bonds_accepted": 0}, {"atoms": "Si2–N1", "group": "NH₃", "length_ang": 1.942, "bond_order": 0.48, "charge": -0.76, "hydrogen_bonds_accepted": 0, "angle_from_the_leaving_atom": 176}, {"atoms": "Si2–N3", "group": "NH₃", "length_ang": 1.915, "bond_order": 0.51, "charge": -0.77, "hydrogen_bonds_accepted": 0, "angle_from_the_leaving_atom": 90}, {"atoms": "Si2–N4", "group": "NH₃", "length_ang": 1.952, "bond_order": 0.47, "charge": -0.75, "hydrogen_bonds_accepted": 0, "angle_from_the_leaving_atom": 92}, {"atoms": "Si2–F8", "group": "F", "length_ang": 1.702, "bond_order": 0.49, "charge": -0.62, "hydrogen_bonds_accepted": 0, "angle_from_the_leaving_atom": 88}, {"atoms": "Si2–O16", "group": "OH", "length_ang": 1.672, "bond_order": 0.69, "charge": -0.97, "hydrogen_bonds_accepted": 0, "angle_from_the_leaving_atom": 93}]}, {"point": "saddle 9", "what": "Between the two ends of its descents, Si2–N5 breaks.", "unstable_mode_per_cm": "88i", "that_mode_mostly_changes": ["Si2–N5"], "free_energy_at_25_C_kJ_per_mol": {"ωB97M-V": -66.9, "PBE0-D3(BJ)": -66.6, "r²SCAN-D4": -78.8, "LC-ωPBE-D3(BJ)": -71.7, "ωB97M-V in C-PCM": -45.7}, "energy_without_thermal_terms_by_ωB97M-V_kJ_per_mol": -156.5, "centre": "Si2", "centre's_charge": 1.84, "centre's_neighbours": [{"atoms": "Si2–N5", "group": "NH(Si)(Si), which leaves", "length_ang": 2.841, "bond_order": 0.1, "charge": -1.17, "hydrogen_bonds_accepted": 0}, {"atoms": "Si2–N1", "group": "NH₃", "length_ang": 1.854, "bond_order": 0.55, "charge": -0.79, "hydrogen_bonds_accepted": 0, "angle_from_the_leaving_atom": 176}, {"atoms": "Si2–N3", "group": "NH₃", "length_ang": 1.89, "bond_order": 0.54, "charge": -0.78, "hydrogen_bonds_accepted": 0, "angle_from_the_leaving_atom": 85}, {"atoms": "Si2–N4", "group": "NH₃", "length_ang": 1.921, "bond_order": 0.5, "charge": -0.75, "hydrogen_bonds_accepted": 0, "angle_from_the_leaving_atom": 88}, {"atoms": "Si2–F8", "group": "F", "length_ang": 1.651, "bond_order": 0.57, "charge": -0.59, "hydrogen_bonds_accepted": 0, "angle_from_the_leaving_atom": 75}, {"atoms": "Si2–O16", "group": "OH", "length_ang": 1.631, "bond_order": 0.78, "charge": -0.93, "hydrogen_bonds_accepted": 0, "angle_from_the_leaving_atom": 79}]}, {"point": "the products' complex", "molecules": "SiH₉N₃OF⁺ + H₂PO₄⁻ + Si₂H₇N + 2 H₂O", "free_energy_at_25_C_kJ_per_mol": {"ωB97M-V": -125.9, "PBE0-D3(BJ)": -123.2, "r²SCAN-D4": -134.4, "LC-ωPBE-D3(BJ)": -127.8, "ωB97M-V in C-PCM": -119.7}, "energy_without_thermal_terms_by_ωB97M-V_kJ_per_mol": -204.3, "centre": "Si2", "centre's_charge": 1.84, "centre's_neighbours": [{"atoms": "Si2–N5", "group": "NH(Si)(Si), which leaves", "length_ang": 4.136, "bond_order": 0, "charge": -1.19, "hydrogen_bonds_accepted": 1}, {"atoms": "Si2–N1", "group": "NH₃", "length_ang": 1.924, "bond_order": 0.48, "charge": -0.76, "hydrogen_bonds_accepted": 0}, {"atoms": "Si2–N3", "group": "NH₃", "length_ang": 1.956, "bond_order": 0.45, "charge": -0.76, "hydrogen_bonds_accepted": 0}, {"atoms": "Si2–N4", "group": "NH₂", "length_ang": 1.703, "bond_order": 0.84, "charge": -1.05, "hydrogen_bonds_accepted": 0}, {"atoms": "Si2–F8", "group": "F", "length_ang": 1.65, "bond_order": 0.56, "charge": -0.61, "hydrogen_bonds_accepted": 0}, {"atoms": "Si2–O16", "group": "OH", "length_ang": 1.645, "bond_order": 0.76, "charge": -0.94, "hydrogen_bonds_accepted": 0}]}], "another_path": {"mechanism": "associative: the centre takes a new group, and the bond breaks afterwards", "points": ["the reactants' complex", "saddle 1", "intermediate 1", "saddle 2", "intermediate 2", {"point": "saddle 10", "what": "Between the two ends of its descents, Si2–O16 forms, H32 moves from O12 to N1 and H38 moves from O16 to O13.", "unstable_mode_per_cm": "74i", "that_mode_mostly_changes": ["Si2–O16"], "free_energy_at_25_C_kJ_per_mol": {"ωB97M-V": -33.9, "PBE0-D3(BJ)": -30.1, "r²SCAN-D4": -37.8, "LC-ωPBE-D3(BJ)": -34.2, "ωB97M-V in C-PCM": -17.6}, "energy_without_thermal_terms_by_ωB97M-V_kJ_per_mol": -123.6, "centre": "Si2", "centre's_charge": 1.78, "centre's_neighbours": [{"atoms": "Si2–N5", "group": "N(Si)(Si), which leaves", "length_ang": 1.752, "bond_order": 0.7, "charge": -1.33, "hydrogen_bonds_accepted": 0}, {"atoms": "Si2–N1", "group": "NH₂", "length_ang": 1.766, "bond_order": 0.73, "charge": -0.98, "hydrogen_bonds_accepted": 1, "angle_from_the_leaving_atom": 108}, {"atoms": "Si2–N3", "group": "NH₃", "length_ang": 1.931, "bond_order": 0.49, "charge": -0.76, "hydrogen_bonds_accepted": 0, "angle_from_the_leaving_atom": 101}, {"atoms": "Si2–N4", "group": "NH₃", "length_ang": 1.923, "bond_order": 0.5, "charge": -0.76, "hydrogen_bonds_accepted": 0, "angle_from_the_leaving_atom": 101}, {"atoms": "Si2–F8", "group": "F", "length_ang": 1.673, "bond_order": 0.54, "charge": -0.6, "hydrogen_bonds_accepted": 0, "angle_from_the_leaving_atom": 99}, {"atoms": "Si2–O16", "group": "OH₂", "length_ang": 2.812, "bond_order": 0.09, "charge": -0.81, "hydrogen_bonds_accepted": 0, "angle_from_the_leaving_atom": 167}]}, "intermediate 8", "saddle 8", "intermediate 9", "saddle 9", "the products' complex"]}, "a_third_path": {"mechanism": "associative: the centre takes a new group, and the bond breaks afterwards", "points": ["the reactants' complex", {"point": "saddle 11", "what": "Between the two ends of its descents, Si2–F8 forms.", "unstable_mode_per_cm": "114i", "that_mode_mostly_changes": ["Si2–F8"], "free_energy_at_25_C_kJ_per_mol": {"ωB97M-V": 7.0, "PBE0-D3(BJ)": 4.8, "r²SCAN-D4": -0.7, "LC-ωPBE-D3(BJ)": 1.6, "ωB97M-V in C-PCM": 23.5}, "energy_without_thermal_terms_by_ωB97M-V_kJ_per_mol": -75.2, "centre": "Si2", "centre's_charge": 1.77, "centre's_neighbours": [{"atoms": "Si2–N5", "group": "N(Si)(Si), which leaves", "length_ang": 1.695, "bond_order": 0.85, "charge": -1.31, "hydrogen_bonds_accepted": 0}, {"atoms": "Si2–N1", "group": "NH₂", "length_ang": 1.701, "bond_order": 0.84, "charge": -1.04, "hydrogen_bonds_accepted": 0, "angle_from_the_leaving_atom": 106}, {"atoms": "Si2–N3", "group": "NH₃", "length_ang": 1.821, "bond_order": 0.6, "charge": -0.79, "hydrogen_bonds_accepted": 0, "angle_from_the_leaving_atom": 114}, {"atoms": "Si2–N4", "group": "NH₃", "length_ang": 1.813, "bond_order": 0.62, "charge": -0.79, "hydrogen_bonds_accepted": 0, "angle_from_the_leaving_atom": 120}, {"atoms": "Si2–F8", "group": "F", "length_ang": 2.398, "bond_order": 0.13, "charge": -0.66, "hydrogen_bonds_accepted": 2, "angle_from_the_leaving_atom": 79}]}, "intermediate 2", "saddle 3", "intermediate 3", "saddle 4", "intermediate 4", "held point 1", "intermediate 5", "saddle 5", "intermediate 6", "saddle 6", "intermediate 7", "saddle 7", "intermediate 8", "saddle 8", "intermediate 9", "saddle 9", "the products' complex"]}, "net_reaction": {"about": "That bond's reaction with the neutral reagent, between separate molecules in the continuum with no explicit water, each at 1 mol/L but for water, which is pure. Against eight measured equilibria, ωB97M-V's net reactions are 28 kJ/mol (109%) too favourable for the four in which HF replaces a borate's OH, and 6 (47%) off on average for the rest. Against the NBS tables (Wagman et al., J. Phys. Chem. Ref. Data 11, Suppl. 2, 1982), ωB97M-V in SMD hydrates a lone HF 14 kJ/mol (43%) too weakly, and a water 4 kJ/mol (16%) too strongly, which by itself makes the side with HF too high.", "smiles": "F + N[Si](N)(N)N([SiH3])[SiH3] >> N[Si](N)(N)F + [SiH3]N[SiH3]", "free_energy_at_25_C_kJ_per_mol": {"ωB97M-V": -86.0, "PBE0-D3(BJ)": -80.4, "r²SCAN-D4": -90.2, "LC-ωPBE-D3(BJ)": -79.3, "CCSD(T)": -84.6, "ωB97M-V in C-PCM": -86.5}, "energy_without_thermal_terms_by_ωB97M-V_kJ_per_mol": -65.7}, "other_saddles_or_held_points": {"about": "These are the structures' own B3LYP-D4 energies, with no thermal terms, above the reactants' complex. None is on the paths above.", "list": [{"between": ["intermediate 8", "an adduct"], "is_a_saddle": true, "energy_kJ_per_mol": -48.5, "changing_bonds_ang": ["O–H 1.18", "O–H 1.23"]}, {"between": ["intermediate 2", "an adduct"], "is_a_saddle": true, "energy_kJ_per_mol": -39.6, "changing_bonds_ang": ["N–H 1.27", "O–H 1.25"]}, {"between": ["an adduct", "an adduct"], "is_a_saddle": true, "energy_kJ_per_mol": -19.2, "changing_bonds_ang": ["Si–O 2.82"]}]}, "starts_in_the_search": 8866, "doubts": ["Some of these results are doubtful; see the notes after them."], "series": ["Si–N(SiH₃)₂, with NH₂ or OH on the centre, in which what changes is the number of OH groups on the centre", "Si–N(SiH₃)₂, with NH₂ or F on the centre, in which what changes is the number of F groups on the centre", "Si(NH₂)₃ bound to N, in which what changes is the group that leaves", "Si(NH₂)₃ bound to SiH₃ through a bridge, in which what changes is the bridge", "Si(NH₂)₃–N(SiH₃)₂ with each etchant"], "structures_ang": {"the separate cluster": ["N 1.807 -1.118 0.863", "Si 0.476 -0.040 0.820", "N 1.180 1.517 1.002", "N -0.638 -0.689 1.956", "N -0.447 0.081 -0.665", "Si -1.771 -1.019 -0.920", "Si 0.114 1.170 -1.901", "H 1.645 -2.122 0.871", "H 2.655 -0.896 0.346", "H 0.599 2.352 0.958", "H 1.931 1.647 1.678", "H -1.552 -0.261 2.090", "H -0.289 -1.055 2.839", "H -2.937 -0.713 -0.053", "H -2.219 -0.906 -2.331", "H -1.373 -2.428 -0.673", "H -0.627 0.890 -3.157", "H -0.118 2.595 -1.552", "H 1.563 0.993 -2.170"], "the reactants' complex": ["N 1.558 -1.567 -1.528", "Si 1.315 -0.265 -0.509", "N 0.957 -0.734 1.201", "N -0.262 0.486 -0.961", "N 2.569 0.868 -0.578", "Si 2.949 2.063 0.661", "Si 3.516 0.976 -2.069", "F -0.586 0.833 2.649", "O -1.248 -2.450 1.047", "P -2.476 -1.571 1.060", "O -2.533 -0.690 2.374", "O -3.732 -2.550 1.236", "O -2.642 -0.705 -0.168", "O -0.947 2.583 0.706", "O -3.562 1.847 0.088", "O -0.700 -3.489 -1.445", "H 0.795 -2.238 -1.690", "H 2.469 -2.021 -1.586", "H 0.274 -1.536 1.198", "H 1.794 -1.051 1.708", "H -0.285 0.740 -1.957", "H -1.125 -0.093 -0.771", "H 2.099 1.791 1.839", "H 2.683 3.427 0.151", "H 4.380 1.953 1.028", "H 4.349 -0.233 -2.255", "H 4.386 2.165 -1.906", "H 2.625 1.155 -3.237", "H 0.465 -0.005 1.808", "H -0.444 1.376 -0.409", "H -1.744 -0.039 2.498", "H -4.598 -2.115 1.149", "H -0.813 2.019 1.511", "H -1.905 2.480 0.501", "H -3.293 0.900 -0.029", "H -3.877 2.129 -0.784", "H -1.480 -3.296 -1.986", "H -0.930 -3.146 -0.546"], "saddle 1": ["N 0.857 -3.031 -0.060", "Si 0.637 -1.323 -0.267", "N 2.378 -0.709 -0.051", "N -0.414 -1.032 1.087", "N 0.136 -1.280 -1.919", "Si -0.845 -2.608 -2.497", "Si 0.515 0.021 -3.017", "F 0.411 0.800 -0.424", "O -4.406 1.501 -0.197", "P -3.058 1.097 0.258", "O -1.943 1.759 -0.643", "O -2.872 -0.464 0.202", "O -2.723 1.479 1.748", "O 2.637 0.367 2.569", "O 1.214 2.468 1.450", "O -1.194 3.497 2.182", "H 0.913 -3.439 0.871", "H 1.448 -3.553 -0.704", "H 2.529 -0.397 0.940", "H 2.609 0.100 -0.639", "H -0.477 -1.795 1.762", "H -0.296 -0.152 1.587", "H -1.877 -2.997 -1.509", "H -0.055 -3.806 -2.875", "H -1.540 -2.124 -3.719", "H -0.496 1.102 -3.067", "H 0.579 -0.573 -4.380", "H 1.851 0.594 -2.730", "H -1.948 -0.773 0.542", "H 3.066 -1.444 -0.243", "H -1.010 1.385 -0.551", "H -2.139 2.303 1.912", "H 2.073 -0.085 3.215", "H 2.134 1.176 2.312", "H 0.948 1.892 0.689", "H 1.811 3.135 1.078", "H -1.173 3.732 3.123", "H -0.280 3.178 1.965"], "intermediate 1": ["N -0.248 0.896 -0.264", "Si -0.035 0.000 1.239", "N 1.075 1.579 1.847", "N 1.406 -0.988 1.425", "N -1.194 0.191 2.530", "Si -2.866 -0.176 2.179", "Si -0.806 0.555 4.186", "F -0.867 -1.363 0.558", "O 1.657 -1.038 -2.974", "P 2.702 -0.352 -2.003", "O 2.853 -1.302 -0.762", "O 2.062 0.989 -1.499", "O 3.983 -0.120 -2.709", "O -2.176 -0.342 -3.268", "O 0.039 0.814 -4.415", "O -0.478 -2.105 -2.051", "H -0.940 0.506 -0.903", "H -0.434 1.896 -0.176", "H 1.825 1.766 1.173", "H 1.545 1.466 2.751", "H 2.105 -0.697 2.109", "H 1.202 -1.976 1.585", "H -3.227 0.274 0.816", "H -3.695 0.571 3.161", "H -3.196 -1.616 2.321", "H -1.697 -0.220 5.084", "H 0.605 0.182 4.456", "H -0.968 1.998 4.504", "H 2.257 -1.132 0.078", "H 0.529 2.445 1.909", "H -2.570 0.280 -2.636", "H 1.117 0.926 -1.040", "H -1.166 -1.520 -2.461", "H -1.451 0.162 -3.713", "H 0.100 0.680 -5.373", "H 0.696 0.198 -4.028", "H 0.828 -1.478 -2.545", "H -0.573 -1.948 -1.090"], "saddle 2": ["N -0.239 0.871 -0.249", "Si -0.016 -0.028 1.272", "N 1.092 1.557 1.856", "N 1.424 -1.004 1.447", "N -1.188 0.190 2.542", "Si -2.858 -0.183 2.181", "Si -0.821 0.575 4.199", "F -0.851 -1.385 0.591", "O 1.659 -1.049 -2.977", "P 2.671 -0.300 -2.007", "O 2.894 -1.266 -0.778", "O 1.970 0.983 -1.483", "O 3.937 -0.028 -2.731", "O -2.159 -0.262 -3.264", "O 0.074 0.749 -4.511", "O -0.511 -2.079 -2.050", "H -0.937 0.465 -0.875", "H -0.470 1.862 -0.142", "H 1.841 1.739 1.178", "H 1.566 1.450 2.759", "H 2.131 -0.717 2.123", "H 1.237 -1.999 1.582", "H -3.208 0.256 0.810", "H -3.693 0.576 3.150", "H -3.188 -1.621 2.334", "H -1.705 -0.208 5.096", "H 0.595 0.231 4.482", "H -1.014 2.018 4.501", "H 2.304 -1.123 0.054", "H 0.547 2.424 1.915", "H -2.511 0.408 -2.658", "H 0.973 0.901 -0.966", "H -1.183 -1.467 -2.445", "H -1.423 0.187 -3.749", "H 0.117 0.551 -5.459", "H 0.718 0.139 -4.094", "H 0.826 -1.468 -2.547", "H -0.600 -1.948 -1.085"], "intermediate 2": ["N 1.558 -1.124 -0.467", "Si 0.498 -0.358 0.963", "N 1.262 1.169 0.665", "N -0.844 0.545 2.046", "N 1.091 -1.394 2.227", "Si 2.427 -0.815 3.186", "Si 0.350 -2.951 2.487", "F -0.791 -1.023 0.187", "O -1.396 1.755 -3.466", "P -0.027 1.629 -2.866", "O 0.593 0.266 -2.755", "O -0.077 2.339 -1.429", "O 1.027 2.509 -3.714", "O -1.325 -1.769 -2.955", "O -2.469 1.964 0.067", "O -3.205 0.261 -2.086", "H 2.569 -1.031 -0.325", "H 1.374 -2.123 -0.592", "H 2.214 1.186 0.298", "H 1.149 1.929 1.336", "H -1.474 1.117 1.448", "H -0.457 1.158 2.771", "H 2.752 -1.828 4.216", "H 2.082 0.468 3.851", "H 3.624 -0.574 2.340", "H 1.069 -3.650 3.576", "H 0.409 -3.773 1.251", "H -1.080 -2.801 2.860", "H 0.717 3.410 -3.908", "H 1.320 -0.657 -1.366", "H -4.090 0.325 -2.475", "H -1.690 2.263 -0.443", "H -2.097 -1.254 -2.649", "H 0.487 1.915 -0.711", "H -2.882 1.315 -0.543", "H -0.597 -1.108 -2.910", "H -2.625 0.839 -2.647", "H -1.444 -0.129 2.532"], "saddle 3": ["N 2.273 -0.995 -0.508", "Si 0.711 -0.672 0.566", "N 1.126 1.058 0.603", "N -1.125 -0.239 0.874", "N 1.216 -1.324 2.116", "Si 1.972 -0.286 3.290", "Si 0.950 -3.018 2.437", "F 0.145 -2.107 -0.088", "O -1.302 1.596 -3.382", "P -0.085 1.185 -2.607", "O -0.085 -0.147 -1.902", "O 0.256 2.316 -1.538", "O 1.193 1.132 -3.595", "O -2.563 -1.285 -1.535", "O -2.134 2.468 0.169", "O -3.577 1.333 -1.947", "H 3.103 -0.463 -0.228", "H 2.537 -1.985 -0.499", "H 2.115 1.298 0.669", "H 0.626 1.617 1.297", "H -1.388 0.756 0.754", "H -1.399 -0.508 1.825", "H 2.317 -1.083 4.490", "H 1.074 0.822 3.707", "H 3.220 0.325 2.762", "H 1.431 -3.316 3.808", "H 1.693 -3.891 1.494", "H -0.489 -3.377 2.371", "H 1.270 1.906 -4.178", "H 2.064 -0.751 -1.483", "H -4.353 1.712 -2.386", "H -1.350 2.673 -0.373", "H -3.120 -0.492 -1.674", "H 0.667 1.870 -0.695", "H -2.774 2.118 -0.491", "H -1.664 -0.968 -1.788", "H -2.809 1.483 -2.561", "H -1.741 -0.759 0.228"], "intermediate 3": ["N -0.166 -0.271 2.405", "Si 0.660 0.250 0.727", "N 1.578 0.613 -0.950", "N 1.416 -1.560 0.607", "N 0.065 1.952 0.862", "Si 1.002 3.103 1.749", "Si -1.423 2.379 0.088", "F 2.096 0.624 1.573", "O -0.561 -2.491 -1.240", "P -1.556 -1.460 -0.742", "O -0.758 -0.241 -0.138", "O -2.356 -0.815 -1.962", "O -2.582 -1.963 0.237", "O -0.699 0.305 -3.716", "O 1.210 -1.505 -2.967", "O -1.315 -2.977 2.404", "H -0.990 0.314 2.568", "H -0.497 -1.252 2.470", "H 1.625 -0.170 -1.622", "H 2.538 0.932 -0.790", "H 1.419 -2.062 1.499", "H -1.763 -0.376 -2.644", "H 2.339 3.368 1.153", "H 0.281 4.403 1.768", "H 1.212 2.713 3.169", "H -1.390 2.182 -1.385", "H -1.659 3.832 0.307", "H -2.615 1.677 0.629", "H 2.394 -1.544 0.302", "H 0.460 -0.111 3.200", "H -1.947 -3.108 3.127", "H 1.103 1.373 -1.443", "H 0.077 -0.290 -3.568", "H -0.441 1.158 -3.333", "H 0.574 -1.997 -2.377", "H 1.641 -2.164 -3.531", "H -1.862 -2.674 1.632", "H 0.889 -2.144 -0.066"], "saddle 4": ["N -0.570 1.308 -0.997", "Si -0.239 -0.281 -0.033", "N 1.610 0.074 -0.392", "N -2.042 -0.121 0.621", "N -0.464 -1.607 -1.121", "Si 0.094 -3.181 -0.579", "Si -1.228 -1.561 -2.688", "F 0.057 1.936 1.508", "O 2.389 -0.562 2.529", "P 0.948 -0.898 2.807", "O 0.165 -1.008 1.410", "O 0.216 0.347 3.505", "O 0.652 -2.126 3.603", "O 2.731 2.027 1.645", "O 1.390 1.173 -3.117", "O -2.444 2.419 2.083", "H -1.540 1.458 -1.296", "H 0.027 1.412 -1.841", "H 2.179 -0.740 -0.140", "H 2.010 0.858 0.150", "H -2.750 -0.105 -0.121", "H -2.258 -0.934 1.207", "H 1.506 -3.126 -0.133", "H -0.745 -3.736 0.508", "H 0.001 -4.079 -1.758", "H -1.970 -0.285 -2.819", "H -0.235 -1.650 -3.789", "H -2.180 -2.689 -2.827", "H 1.769 2.228 1.650", "H -0.337 2.076 -0.346", "H -1.473 2.425 1.896", "H 1.787 0.278 -1.388", "H 2.756 1.132 2.062", "H -2.825 3.071 1.476", "H 1.901 1.952 -3.386", "H 1.201 0.694 -3.939", "H 0.134 1.097 2.846", "H -2.227 0.721 1.202"], "intermediate 4": ["N -0.434 1.292 -0.658", "Si -0.240 -0.444 -0.061", "N 1.642 -0.238 -0.506", "N -2.103 -0.348 0.498", "N -0.482 -1.766 -1.142", "Si -0.147 -3.384 -0.557", "Si -1.024 -1.587 -2.793", "F 0.105 2.564 1.621", "O 2.410 -0.344 2.468", "P 0.975 -0.601 2.836", "O 0.135 -0.856 1.480", "O 0.298 0.730 3.406", "O 0.669 -1.720 3.773", "O 2.730 2.035 1.152", "O 1.317 1.457 -2.913", "O -2.484 2.090 2.056", "H -1.384 1.552 -0.943", "H 0.190 1.530 -1.458", "H 2.172 -1.073 -0.243", "H 2.100 0.555 -0.021", "H -2.774 -0.284 -0.276", "H -2.351 -1.194 1.019", "H 1.237 -3.476 -0.034", "H -1.091 -3.773 0.519", "H -0.308 -4.295 -1.715", "H -1.449 -0.178 -2.975", "H 0.060 -1.898 -3.757", "H -2.168 -2.489 -3.064", "H 1.823 2.382 1.302", "H -0.188 1.925 0.158", "H -1.556 2.399 1.920", "H 1.792 -0.083 -1.510", "H 2.752 1.232 1.725", "H -3.036 2.723 1.574", "H 1.988 2.153 -2.983", "H 0.861 1.460 -3.769", "H 0.265 1.490 2.748", "H -2.302 0.461 1.124"], "held point 1": ["N -0.752 0.225 2.329", "Si 0.095 -0.083 0.650", "N -1.267 -1.395 0.373", "N 0.918 1.626 0.917", "N 1.452 -1.112 0.926", "Si 2.246 -1.403 2.453", "Si 2.139 -1.938 -0.463", "F -3.676 -0.330 -0.122", "O -0.966 2.338 -1.824", "P -0.155 1.147 -2.259", "O 1.188 1.401 -2.881", "O -0.973 0.231 -3.265", "O 0.052 0.196 -0.988", "O -3.474 -0.188 -2.658", "O 3.029 1.938 -0.986", "O -2.197 1.720 0.489", "H -0.167 0.660 3.052", "H -1.514 0.893 2.119", "H -1.051 -1.929 -0.474", "H -1.347 -2.083 1.129", "H 1.296 1.793 1.856", "H 1.724 1.734 0.260", "H 3.716 -1.313 2.285", "H 1.916 -2.744 2.996", "H 1.804 -0.371 3.421", "H 2.922 -1.029 -1.331", "H 1.081 -2.593 -1.267", "H 3.047 -2.978 0.082", "H -1.835 2.054 -0.370", "H -2.234 -0.996 0.211", "H -3.587 -0.273 -1.660", "H -1.179 -0.599 2.768", "H -2.868 1.034 0.236", "H -3.790 -1.025 -3.030", "H 2.427 1.730 -1.749", "H 3.642 1.189 -0.940", "H -1.941 0.067 -3.011", "H 0.281 2.408 0.725"], "intermediate 5": ["N -1.302 -0.434 1.730", "Si -0.340 -0.321 0.046", "N -2.000 -0.893 -0.806", "N 1.188 0.451 0.919", "N 0.313 -1.999 0.101", "Si 0.592 -2.905 1.549", "Si 0.852 -2.691 -1.404", "F 0.185 1.023 3.420", "O -0.057 2.350 -2.135", "P 0.409 1.013 -2.684", "O 1.717 0.947 -3.394", "O -0.796 0.543 -3.655", "O 0.383 -0.031 -1.503", "O -0.571 2.993 1.961", "O 1.501 3.288 -0.014", "O -1.102 1.404 0.007", "H -1.562 -1.380 2.027", "H -0.780 0.024 2.523", "H -1.867 -1.052 -1.809", "H -2.352 -1.774 -0.419", "H 1.064 0.585 1.943", "H 2.012 -0.136 0.770", "H 1.608 -3.959 1.323", "H -0.649 -3.555 2.061", "H 1.072 -2.008 2.632", "H -0.147 -2.544 -2.491", "H 1.020 -4.152 -1.180", "H 2.161 -2.180 -1.882", "H -0.814 1.919 -0.819", "H -2.754 -0.204 -0.724", "H 0.236 3.337 1.530", "H -2.190 0.074 1.668", "H -0.965 2.043 0.801", "H -0.250 2.313 2.630", "H 1.038 3.081 -0.858", "H 2.332 3.715 -0.268", "H -0.604 -0.275 -4.143", "H 1.420 1.386 0.546"], "saddle 5": ["N -1.308 -0.449 1.764", "Si -0.380 -0.300 0.053", "N -2.031 -0.938 -0.784", "N 1.186 0.445 0.896", "N 0.292 -1.990 0.108", "Si 0.592 -2.881 1.559", "Si 0.809 -2.708 -1.389", "F 0.235 0.999 3.417", "O -0.195 2.288 -2.064", "P 0.389 0.986 -2.681", "O 1.718 1.108 -3.325", "O -0.747 0.548 -3.727", "O 0.359 -0.075 -1.542", "O -0.540 3.026 2.002", "O 1.542 3.322 0.042", "O -1.096 1.339 -0.039", "H -1.560 -1.393 2.072", "H -0.771 0.016 2.542", "H -1.900 -1.128 -1.782", "H -2.371 -1.811 -0.370", "H 1.068 0.586 1.921", "H 2.002 -0.152 0.747", "H 1.612 -3.932 1.335", "H -0.636 -3.538 2.095", "H 1.080 -1.977 2.634", "H -0.201 -2.586 -2.469", "H 0.977 -4.168 -1.143", "H 2.115 -2.216 -1.898", "H -0.697 1.971 -1.098", "H -2.790 -0.253 -0.720", "H 0.255 3.322 1.517", "H -2.196 0.060 1.709", "H -0.976 1.956 0.735", "H -0.217 2.321 2.634", "H 1.097 3.197 -0.817", "H 2.349 3.821 -0.152", "H -0.494 -0.194 -4.302", "H 1.425 1.375 0.520"], "intermediate 6": ["N -1.330 1.495 0.968", "Si -0.505 -0.303 0.744", "N -2.280 -0.849 0.094", "N 1.170 0.404 1.411", "N 0.219 -1.937 0.435", "Si 0.331 -3.026 1.773", "Si 0.748 -2.371 -1.151", "F -3.241 0.751 -2.193", "O -1.238 2.047 -2.162", "P 0.091 1.356 -1.915", "O 1.220 2.269 -1.516", "O 0.442 0.627 -3.302", "O -0.081 0.186 -0.903", "O 3.359 0.818 -0.598", "O 0.948 3.416 0.938", "O -0.908 -0.650 2.390", "H -0.638 2.257 1.066", "H -1.929 1.775 0.185", "H -2.280 -1.855 -0.099", "H -3.038 -0.688 0.765", "H 1.147 1.377 1.732", "H 1.480 -0.154 2.211", "H 1.160 -2.506 2.894", "H 1.005 -4.270 1.309", "H -0.981 -3.456 2.328", "H -0.329 -2.285 -2.172", "H 1.186 -3.793 -1.130", "H 1.912 -1.594 -1.655", "H -2.373 1.323 -2.199", "H -2.570 -0.380 -0.777", "H 2.651 1.378 -0.999", "H -1.909 1.521 1.812", "H -1.811 -0.919 2.600", "H 3.388 0.028 -1.160", "H 1.086 3.115 0.005", "H 0.665 4.340 0.874", "H 1.309 0.188 -3.312", "H 1.925 0.365 0.708"], "saddle 6": ["N -1.223 1.015 -1.337", "Si 0.161 0.222 -0.268", "N -0.676 -1.449 -0.655", "N 0.963 -0.744 1.190", "N 1.494 0.265 -1.384", "Si 2.711 1.489 -1.084", "Si 1.749 -0.715 -2.803", "F 1.263 1.463 2.872", "O -3.472 0.714 3.287", "P -2.158 0.820 2.590", "O -0.997 0.782 3.677", "O -2.063 2.288 1.920", "O -1.864 -0.187 1.488", "O 1.538 -3.269 -0.237", "O -3.803 -0.061 -0.425", "O 0.238 1.663 0.571", "H -2.188 0.803 -1.017", "H -1.122 2.034 -1.333", "H -1.397 -1.609 0.061", "H -0.010 -2.243 -0.603", "H 0.235 -1.124 1.807", "H 1.526 -0.129 1.796", "H 3.171 1.464 0.324", "H 2.248 2.856 -1.423", "H 3.864 1.157 -1.961", "H 0.474 -1.371 -3.179", "H 2.773 -1.768 -2.579", "H 2.199 0.135 -3.932", "H -0.057 1.057 3.362", "H -1.147 -1.512 -1.564", "H 1.363 -4.098 0.235", "H -1.188 0.725 -2.321", "H 0.719 1.672 1.457", "H 2.172 -3.504 -0.933", "H -3.241 -0.178 0.380", "H -4.499 0.556 -0.156", "H -1.291 2.318 1.306", "H 1.537 -1.536 0.872"], "intermediate 7": ["N 0.028 -1.743 1.745", "Si -0.608 -0.426 0.439", "N -1.096 0.866 -0.956", "N 0.575 -1.181 -0.752", "N -2.246 -0.995 0.558", "Si -2.898 -2.290 -0.412", "Si -3.309 -0.230 1.717", "F 2.988 -0.361 -0.088", "O 1.140 2.347 -1.992", "P 1.873 2.852 -0.776", "O 2.398 4.324 -1.154", "O 3.228 2.060 -0.553", "O 1.062 2.902 0.496", "O 2.847 -1.269 2.351", "O 1.082 -0.024 -3.320", "O -0.082 0.749 1.439", "H 1.032 -1.626 1.988", "H -0.486 -1.628 2.623", "H -0.315 1.438 -1.339", "H -1.545 0.425 -1.765", "H 0.517 -0.866 -1.743", "H 0.563 -2.207 -0.767", "H -1.849 -2.701 -1.377", "H -4.101 -1.844 -1.155", "H -3.273 -3.458 0.423", "H -3.485 1.212 1.412", "H -4.618 -0.921 1.622", "H -2.777 -0.358 3.096", "H 2.791 4.809 -0.410", "H -1.783 1.530 -0.585", "H 2.981 -0.869 1.451", "H -0.110 -2.721 1.470", "H 3.120 1.056 -0.349", "H 2.909 -0.526 2.970", "H 0.415 0.091 -4.012", "H 1.179 0.870 -2.906", "H 1.566 -0.900 -0.464", "H 0.286 1.612 1.077"], "saddle 7": ["N -0.772 0.560 -0.680", "Si -0.272 -0.892 0.468", "N 0.805 -2.167 1.431", "N 0.439 -1.709 -1.102", "N -1.835 -1.627 0.693", "Si -2.744 -2.572 -0.451", "Si -2.598 -1.337 2.242", "F 2.241 -0.287 0.046", "O 1.174 2.345 -1.614", "P 1.990 3.064 -0.561", "O 3.043 4.064 -1.271", "O 2.906 2.028 0.199", "O 1.225 3.933 0.399", "O -0.866 2.675 1.517", "O 2.016 0.367 -3.276", "O -0.033 0.130 1.749", "H -1.391 1.201 -0.171", "H 0.020 1.161 -1.016", "H 0.700 -3.147 1.147", "H 1.793 -1.906 1.319", "H -0.031 -1.482 -1.984", "H 0.513 -2.732 -1.069", "H -2.140 -2.422 -1.796", "H -4.151 -2.105 -0.508", "H -2.754 -4.015 -0.097", "H -2.993 0.080 2.427", "H -3.825 -2.175 2.266", "H -1.729 -1.751 3.369", "H 3.603 3.630 -1.936", "H 0.598 -2.125 2.434", "H -1.079 3.092 2.364", "H -1.293 0.275 -1.516", "H 2.610 1.017 0.122", "H -0.104 3.196 1.139", "H 1.750 1.110 -2.678", "H 2.113 0.777 -4.147", "H 1.402 -1.328 -1.153", "H -0.327 1.076 1.695"], "intermediate 8": ["N 1.288 0.944 -1.080", "Si 0.978 -0.033 0.612", "N -0.423 1.265 0.982", "N 2.517 -1.169 0.144", "N 0.725 -0.897 2.180", "Si -0.206 -2.355 2.165", "Si 1.427 -0.266 3.628", "F 2.109 1.044 1.302", "O -1.409 1.752 -1.740", "P -2.469 0.742 -2.106", "O -2.552 -0.379 -0.975", "O -1.843 -0.026 -3.402", "O -3.853 1.207 -2.405", "O 0.493 -1.532 -2.841", "O -1.929 4.266 -0.812", "O -0.135 -1.046 -0.231", "H 0.392 1.286 -1.471", "H 1.903 1.753 -0.961", "H -1.147 0.845 1.570", "H -0.896 1.613 0.133", "H 3.017 -1.428 0.999", "H 2.240 -2.048 -0.304", "H -0.161 -2.940 3.535", "H 0.335 -3.400 1.256", "H -1.645 -2.161 1.847", "H 1.035 1.145 3.888", "H 2.915 -0.325 3.641", "H 0.958 -1.065 4.790", "H -2.827 4.258 -0.450", "H -0.070 2.079 1.492", "H 0.401 -2.432 -3.187", "H 1.702 0.364 -1.816", "H -2.482 -0.612 -3.843", "H -0.301 -1.051 -3.159", "H -1.645 -0.661 -0.628", "H -1.791 3.351 -1.156", "H 3.211 -0.733 -0.470", "H 0.138 -1.355 -1.127"], "saddle 8": ["N 1.200 -0.192 -2.545", "Si 1.078 -0.164 -0.592", "N 0.157 1.527 -0.747", "N 2.231 -1.759 -0.582", "N 1.021 -0.081 1.319", "Si 0.830 -1.559 2.302", "Si 2.228 1.008 2.059", "F 2.544 0.712 -0.592", "O -3.079 0.547 3.234", "P -2.498 0.625 1.852", "O -3.373 1.276 0.803", "O -2.148 -0.900 1.336", "O -1.058 1.230 1.831", "O -3.521 0.311 -1.679", "O -1.399 1.086 -3.175", "O -0.327 -1.087 -0.763", "H 0.360 0.234 -2.968", "H 2.016 0.309 -2.909", "H -0.458 1.702 0.062", "H -0.449 1.553 -1.585", "H 2.898 -1.779 0.197", "H 1.694 -2.632 -0.546", "H -0.017 -1.256 3.473", "H 2.178 -1.962 2.778", "H 0.265 -2.660 1.502", "H 3.611 0.520 1.881", "H 1.928 1.006 3.515", "H 2.055 2.381 1.542", "H -3.441 0.653 -0.743", "H 0.797 2.324 -0.813", "H -3.509 -0.654 -1.594", "H 1.240 -1.142 -2.928", "H -2.908 -1.502 1.340", "H -2.208 0.813 -2.666", "H -0.083 0.549 1.604", "H -1.672 1.835 -3.725", "H 2.820 -1.821 -1.419", "H -1.004 -1.050 -0.059"], "intermediate 9": ["N 0.751 0.313 -2.730", "Si 0.901 -0.236 -0.873", "N 0.433 1.541 -0.333", "N 1.576 -1.961 -1.488", "N 1.177 -0.734 1.044", "Si 0.640 -2.361 1.621", "Si 2.786 -0.245 1.715", "F 2.531 0.254 -0.913", "O -2.939 1.750 2.711", "P -2.067 0.632 2.194", "O -2.481 0.079 0.827", "O -2.269 -0.678 3.168", "O -0.566 0.962 2.229", "O -3.609 1.621 -1.010", "O -1.426 2.267 -2.467", "O -0.671 -0.804 -0.899", "H 0.004 1.019 -2.838", "H 1.612 0.716 -3.114", "H 0.005 1.557 0.616", "H -0.261 1.956 -0.979", "H 0.823 -2.640 -1.646", "H 2.080 -1.878 -2.378", "H 0.640 -2.326 3.097", "H 1.643 -3.337 1.137", "H -0.696 -2.674 1.094", "H 3.848 -1.034 1.065", "H 2.746 -0.587 3.157", "H 2.953 1.211 1.563", "H -3.223 1.041 -0.291", "H 1.237 2.174 -0.313", "H -4.264 1.068 -1.461", "H 0.483 -0.459 -3.349", "H -2.026 -0.494 4.089", "H -2.271 2.052 -1.988", "H 0.481 -0.093 1.550", "H -1.493 3.200 -2.718", "H 2.250 -2.405 -0.856", "H -1.334 -0.468 -0.233"], "saddle 9": ["N 1.385 1.436 -2.016", "Si 1.179 0.189 -0.661", "N 0.376 1.465 0.479", "N 2.136 -1.196 -1.588", "N 0.918 -1.576 1.550", "Si -0.075 -2.898 0.983", "Si 2.469 -1.762 2.327", "F 2.572 0.393 0.200", "O -1.014 2.724 -1.622", "P -2.361 2.032 -1.832", "O -2.439 0.712 -1.038", "O -2.286 1.601 -3.417", "O -3.573 2.908 -1.630", "O -3.447 0.459 1.391", "O -1.080 0.301 2.684", "O -0.212 -0.581 -1.028", "H 0.495 2.010 -2.053", "H 2.166 2.088 -1.870", "H -0.152 1.050 1.273", "H -0.292 2.043 -0.074", "H 1.676 -1.456 -2.467", "H 3.106 -0.942 -1.806", "H -0.064 -4.026 1.956", "H 0.471 -3.427 -0.290", "H -1.469 -2.439 0.818", "H 3.458 -2.235 1.328", "H 2.428 -2.772 3.421", "H 2.883 -0.466 2.906", "H -3.112 0.609 0.458", "H 1.059 2.108 0.891", "H -3.961 1.251 1.607", "H 1.515 1.028 -2.949", "H -3.097 1.164 -3.722", "H -1.989 0.375 2.287", "H 0.322 -0.903 2.056", "H -1.077 0.890 3.453", "H 2.188 -2.061 -1.039", "H -1.101 -0.094 -0.966"], "the products' complex": ["N -0.016 1.295 0.619", "Si -0.546 2.587 -0.705", "N -1.179 3.967 -1.937", "N 1.013 3.274 -0.714", "N 1.839 -0.792 -0.768", "Si 2.456 -1.683 0.585", "Si 2.764 0.005 -1.999", "F -1.675 3.144 0.361", "O -1.921 -0.846 1.004", "P -1.637 -1.784 -0.138", "O -0.633 -2.941 0.279", "O -1.076 -1.179 -1.396", "O -3.044 -2.513 -0.438", "O -0.757 -3.840 2.740", "O -1.174 -1.287 3.549", "O -1.122 1.463 -1.759", "H 0.298 1.734 1.489", "H -0.778 0.637 0.867", "H -2.178 3.851 -2.133", "H -0.703 3.933 -2.844", "H -0.940 -2.976 3.192", "H 1.799 2.898 -0.192", "H 1.652 -1.427 1.805", "H 2.507 -3.150 0.358", "H 3.843 -1.199 0.809", "H 1.826 0.697 -2.913", "H 3.597 -0.931 -2.806", "H 3.686 0.987 -1.375", "H -0.733 -3.315 1.211", "H -1.061 4.919 -1.574", "H -1.530 -4.396 2.922", "H 0.759 0.702 0.279", "H 0.886 -1.048 -1.070", "H -3.013 -3.138 -1.183", "H -1.937 -1.114 4.121", "H -1.482 -1.073 2.630", "H -1.083 0.487 -1.573", "H 1.293 4.052 -1.304"], "saddle 10": ["N 0.739 -0.149 -0.728", "Si -0.673 -0.975 -0.064", "N -1.749 0.059 -1.290", "N 0.267 -1.366 1.567", "N -0.756 -2.561 -0.802", "Si 0.653 -3.206 -1.593", "Si -2.221 -3.495 -0.658", "F -2.061 -1.038 0.867", "O -0.321 4.516 -2.138", "P -0.189 3.539 -1.017", "O 0.524 4.274 0.258", "O 0.938 2.473 -1.350", "O -1.440 2.843 -0.532", "O 1.771 2.511 2.039", "O 2.840 0.005 1.509", "O -0.771 1.281 1.612", "H 0.835 -0.232 -1.742", "H 1.649 -0.331 -0.305", "H -2.731 -0.229 -1.298", "H -1.727 1.074 -1.059", "H 0.320 -2.377 1.724", "H 1.233 -0.992 1.615", "H 1.850 -3.092 -0.721", "H 0.955 -2.502 -2.866", "H 0.423 -4.639 -1.893", "H -2.125 -4.668 -1.560", "H -2.447 -3.992 0.723", "H -3.404 -2.694 -1.060", "H -0.001 5.001 0.633", "H -1.411 -0.019 -2.255", "H 1.935 2.941 2.892", "H 0.803 1.537 -0.976", "H 0.115 1.622 1.847", "H 1.447 3.218 1.440", "H 3.505 -0.204 2.181", "H 2.548 0.924 1.705", "H -0.236 -0.970 2.366", "H -1.089 1.916 0.929"], "saddle 11": ["N 1.250 -0.521 -2.707", "Si 1.038 -0.235 -1.044", "N 0.842 -1.883 -0.294", "N -0.569 0.604 -1.077", "N 2.415 0.605 -0.523", "Si 3.066 0.521 1.110", "Si 3.205 1.673 -1.676", "F 0.461 0.193 1.244", "O -2.781 -2.733 1.106", "P -2.674 -1.290 1.499", "O -1.393 -1.024 2.401", "O -3.895 -1.031 2.516", "O -2.709 -0.276 0.376", "O -0.286 2.744 0.873", "O -3.031 2.341 1.084", "O -1.421 -3.178 -1.175", "H 2.088 -0.983 -3.055", "H 0.463 -0.681 -3.333", "H 0.780 -1.865 0.730", "H -0.029 -2.374 -0.659", "H -0.914 0.753 -2.032", "H -1.347 0.138 -0.528", "H 2.860 -0.814 1.709", "H 2.610 1.609 2.001", "H 4.535 0.697 0.944", "H 4.062 0.935 -2.634", "H 4.055 2.597 -0.887", "H 2.200 2.464 -2.421", "H 1.631 -2.492 -0.551", "H -0.484 1.540 -0.627", "H -0.644 -0.509 1.941", "H -3.939 -0.120 2.852", "H 0.051 1.892 1.229", "H -1.256 2.706 1.040", "H -3.414 2.356 1.974", "H -2.968 1.381 0.849", "H -1.990 -3.052 -0.369", "H -1.869 -2.689 -1.882"]}, "notes_on_the_results": {"doubts": ["The highest point of the climb is held point 1, and no saddle, so the barrier is only a rough one."]}, "run_times": ["search by a learned potential (OrbMol-v2) plus a model of solvation (38 atoms): 1,410 s on 32 vCPUs (AMD EPYC).", "convergence of saddles, with the descents to their ends, by B3LYP-D4 in C-PCM water, in PySCF, 15 runs (38 atoms): 508 to 2,168 s each on 16 vCPUs (AMD EPYC, Intel Xeon).", "relaxation of the lowest candidates by B3LYP-D4 in C-PCM water, in PySCF, 11 runs (38 atoms): 170 to 1,293 s each on 16 vCPUs (AMD EPYC, Intel Xeon).", "vibrations by B3LYP-D4 in C-PCM water, in PySCF, 46 runs (38 atoms): 781 to 1,570 s each on 32 vCPUs (AMD EPYC, Intel Xeon).", "def2-TZVPD single points in PySCF, in four functionals in SMD water, and in ωB97M-V also in C-PCM and a vacuum, 25 runs (38 atoms): 1,177 to 2,333 s each on 8 vCPUs (AMD EPYC, Intel Xeon).", "search by a learned potential (OrbMol-v2) plus a model of solvation, 5 runs (11 to 38 atoms): 122 to 1,377 s each on 16 vCPUs (AMD EPYC, Intel Xeon).", "relaxed scan of a bond by B3LYP-D4 in C-PCM water, in PySCF (38 atoms): 914 s on 16 vCPUs (AMD EPYC).", "relaxation of the lowest candidates by B3LYP-D4 in C-PCM water, in PySCF, 3 runs (19 atoms): 194 to 320 s each on 8 vCPUs (AMD EPYC, Intel Xeon).", "vibrations by B3LYP-D4 in C-PCM water, in PySCF, 3 runs (19 atoms): 234 to 307 s each on 16 vCPUs (AMD EPYC, Intel Xeon).", "def2-TZVPD single points in PySCF, in four functionals in SMD water, and in ωB97M-V also in C-PCM and a vacuum, 6 runs (2 to 19 atoms): 11 to 429 s each on 4 vCPUs (AMD EPYC).", "search by a learned potential (OrbMol-v2) plus a model of solvation, 2 runs (2 to 10 atoms): 11 to 133 s each on 4 vCPUs (AMD EPYC).", "relaxation of the lowest candidates by B3LYP-D4 in C-PCM water, in PySCF, 3 runs (2 to 11 atoms): 12 to 100 s each on 4 vCPUs (AMD EPYC).", "vibrations by B3LYP-D4 in C-PCM water, in PySCF, 3 runs (2 to 11 atoms): 7 to 154 s each on 4 vCPUs (AMD EPYC)."]}